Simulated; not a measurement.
{"formula": "CuPN2", "space_group": "I-42d", "property": "Seebeck coefficient against doping and temperature", "of": {"carriers": "holes"}, "method": {"name": "Boltzmann equation at a constant relaxation time, on HSE06's bands with spin–orbit coupling, as our own script fitted them to its levels and r²SCAN's", "program": "The DFT code and BoltzTraP2 26.3.1", "known_error": "In our only tests with gaps over 1 eV in r²SCAN, on three oxides and TiCoSb, whose gaps reach 2.2 eV, it fell short of all 14 measured coefficients, typically by a third."}, "notes": ["BoltzTraP2 interpolated the bands from 199 k-points that symmetry leaves distinct, and misses further points near the edges by about 1 meV.", "Each mass is that of one parabolic band with as many holes and the same conductivity or Seebeck coefficient.", "The values without an axis are for grains of all orientations side by side.", "While one sign of carrier conducts, the coefficient depends on how the relaxation time changes with energy, and not on its length. The second set of values has scattering in proportion to the density of states, which in doped crystals missed measurements by more, nearly always falling short, and sometimes had the wrong sign.", "Doping only moves the Fermi level in the static crystal's bands, which is crude at 10²¹ per cm³. Phonon drag and polarons are left out, and whether the crystal can be so doped or so heated isn't calculated.", "The remaining notes are on the crystal's structure and ground state.", "The gap in r²SCAN is typically 20 to 30% too narrow, by our tests."], "caution": "Some of these results are doubtful; see the notes after them.", "values": {"net_doping_per_cm3": [1e+18, 1e+19, 1e+20, 1e+21], "seebeck_coefficient_microvolt_per_K": {"300 K": [742, 544, 349, 172], "600 K": [848, 649, 451, 258], "900 K": [892, 694, 496, 298]}, "seebeck_coefficient_with_scattering_by_density_of_states_microvolt_per_K": {"300 K": [642, 444, 250, 81], "600 K": [765, 566, 369, 179], "900 K": [832, 634, 436, 242]}, "seebeck_coefficient_by_axis_microvolt_per_K": {"a": {"300 K": [744, 546, 350, 173], "600 K": [846, 648, 450, 256], "900 K": [889, 691, 492, 295]}, "c": {"300 K": [736, 538, 343, 169], "600 K": [852, 654, 456, 264], "900 K": [902, 704, 506, 309]}}, "conductivity_over_relaxation_time_1e18_per_ohm_m_s": {"300 K": [0.01, 0.1, 1.0, 8.5], "600 K": [0.0056, 0.056, 0.56, 5.2], "900 K": [0.0039, 0.039, 0.38, 3.7]}, "conductivity_over_relaxation_time_by_axis_1e18_per_ohm_m_s": {"a": {"300 K": [0.012, 0.12, 1.2, 10], "600 K": [0.0066, 0.066, 0.65, 6.1], "900 K": [0.0045, 0.045, 0.45, 4.3]}, "c": {"300 K": [0.0068, 0.068, 0.67, 5.5], "600 K": [0.0037, 0.037, 0.36, 3.4], "900 K": [0.0026, 0.026, 0.26, 2.5]}}, "fermi_level_below_the_valence_band_top_eV": {"300 K": [-0.15, -0.1, -0.03, 0.03], "600 K": [-0.39, -0.27, -0.15, -0.03], "900 K": [-0.65, -0.47, -0.29, -0.11]}, "conductivity_mass_in_electron_masses": {"300 K": [2.7, 2.7, 2.8, 3.3], "600 K": [5.0, 5.0, 5.1, 5.4], "900 K": [7.3, 7.3, 7.3, 7.6]}, "seebeck_mass_in_electron_masses": {"300 K": [6.9, 6.9, 7.0, 7.5], "600 K": [7.8, 7.8, 7.8, 7.8], "900 K": [7.3, 7.3, 7.3, 7.2]}, "highest_power_factor_over_relaxation_time_1e10_W_per_m_K2_s": {"300 K": 25, "600 K": 34, "900 K": 33}, "doping_at_that_power_factor_per_cm3": {"300 K": 1e+21, "600 K": 1e+21, "900 K": 1e+21}, "seebeck_coefficient_at_that_power_factor_microvolt_per_K": {"300 K": 172, "600 K": 258, "900 K": 298}, "gap_of_these_bands_eV": 3.27}, "structure": {"cell": {"a": 4.461, "c": 7.692}, "sites": [["Cu", "4a", 0, 0, 0], ["P", "4b", 0, 0, 0.5], ["N", "8d", 0.3341, 0.25, 0.125]], "relaxed_in": "r²SCAN", "starting_structure": "a calculated one from the Materials Project"}, "ground_state": {"method": "r²SCAN", "program": "dft", "energy_above_hull_meV_per_atom": 16, "magnetic_order": "none"}, "notes_on_the_results": {"notes": ["The bands are r²SCAN's, corrected by a fit to HSE06's own levels at 57 k-points. Near the edges the fit misses a point that is left out of it by about 4 meV, on average.", "The bands have a gap of 3.27 eV, against a gap of 2.13 eV in r²SCAN with spin–orbit coupling.", "Within 0.3 eV of their top, the valence bands have maxima at a point near k = (0.32, 0, 0.99) (4 valleys), at a point near k = (0.44, 0.44, 0) (4 valleys, with one spin, 0.02 eV lower), at a point near k = (0.5, 0.46, 0.08) (2 valleys, with one spin, 0.15 eV lower), at a point near k = (0.65, 0.21, 0) (8 valleys, with one spin, 0.19 eV lower) and further off at other points. Here k is in the reciprocal axes of the conventional cell. Valleys with a barrier of under 15 meV between them count as one. Where the coupling parts the spins, a valley that is named for a point may lie beside it.", "The highest power factor is sought among the dopings of 10¹⁷ to 10²¹ per cm³ that give the coefficient the carriers' own sign, and leave the Fermi level within 0.5 eV of the gap. At 300, 600 and 900 K it is still rising at one of those limits."]}, "run_times": {"this_property": ["r²SCAN+SOC single point with band energies, 2 runs (8 atoms, 5×5×5 k-mesh): 8 s (bands at 66 k-points) and 13 s (bands at 110 k-points) on 16 vCPUs (AMD EPYC).", "r²SCAN+SOC single point with band energies, 4 runs (8 atoms, 5×5×5 k-mesh): from 11 s (bands at 6 k-points) to 27 s (bands at 12 k-points) on 4 vCPUs (AMD EPYC), summing to 68 s.", "Gaussian-process model of a hybrid's correction to the bands, 3 runs: 2 to 3 s each on 4 vCPUs (AMD EPYC), summing to 7 s.", "HSE06+SOC single point with band energies, 2 runs (8 atoms, 75 k-points, light settings): 3.2 min (bands at 20 k-points) and 5.8 min (bands at 25 k-points) on 16 vCPUs.", "BoltzTraP2, band interpolation and Boltzmann transport (8 atoms, 14 bands, 199 irreducible k-points): 18 s on 4 vCPUs (AMD EPYC).", "BoltzTraP2, band interpolation and search for valleys (8 atoms, 14 bands, 199 irreducible k-points): 6 s on 4 vCPUs (AMD EPYC).", "Together these used 2.6 vCPU-hours."]}}